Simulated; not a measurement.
{"formula": "NiHfF6", "space_group": "Fm-3m", "property": "effective masses", "method": {"name": "r²SCAN+U without spin–orbit coupling or phonons, as the bare bands' conductivity masses, averaged over each edge's carriers at 300 K", "program": "The DFT code and BoltzTraP2 26.3.1"}, "notes": ["The distance to the next band is the least at one k-point, among the states within 0.1 eV of the edge.", "The masses are averaged over magnetic domains.", "The moments are held in their order, which a real crystal may have lost at 300 K. Another order, even of nearly the same energy, can halve or double a heavy mass.", "Values are capped at 50 mₑ. A heavier mass is only rough, and the interpolation's noise can make it far too light.", "These masses can depend strongly on the U, and with the same U two codes differed by a quarter in one of our tests. Real carriers in such a crystal may hop as small polarons, which are left out.", "The remaining notes are on the crystal's structure and ground state.", "In our tests on five chlorides and bromides, the gap in r²SCAN with a U was up to 1.5 eV too narrow. We have tested no fluoride, whose gap may be several eV too narrow.", "r²SCAN+U can choose the wrong magnetic order, or give one to a crystal that really has none."], "caution": "Some of these results are doubtful; see the notes after them.", "structure": {"cell": {"a": 7.986}, "sites": [["Ni", "4a", 0, 0, 0], ["Hf", "4b", 0.5, 0.5, 0.5], ["F", "24e", 0.2498, 0, 0]], "relaxed_in": "r²SCAN+U (U = 2.4 eV on Ni)", "starting_structure": "a calculated one from the Open Quantum Materials Database"}, "values": {"electron_mass_mₑ": "over 50", "electron_density_of_states_mass_mₑ": 44, "effective_density_of_conduction_states_at_300_K_per_cm3": 7.3e+21, "distance_to_the_next_conduction_band_of_its_spin_eV": 0.0, "hole_mass_mₑ": 15, "hole_density_of_states_mass_mₑ": 33, "effective_density_of_valence_states_at_300_K_per_cm3": 4.7e+21, "distance_to_the_next_valence_band_of_its_spin_eV": 0.0}, "ground_state": {"method": "r²SCAN+U", "program": "dft", "energy_above_hull_meV_per_atom": 19, "magnetic_order": "antiferromagnetic"}, "notes_on_the_results": {"notes": ["Electrons: 110 mₑ in all directions. Their density-of-states mass, with all bands and valleys, is 44.1 mₑ. At the edge's own wavevector, the next band of its spin lies 0.05 eV higher. Among the states within 0.1 eV of the edge, that vertical distance falls to zero.", "The magnetic cell is twice as large as the crystal's primitive cell. That folds the bands, so the next band can be the same one, brought from another wavevector."], "on_the_method": {"known_error": "We have no test on magnets or on bands as narrow as its electrons' and holes', whose masses depend strongly on the functional and the U, and whose real carriers often hop as small polarons."}}, "run_times": {"this_property": ["r²SCAN+U single point with band energies, 5 runs (16 atoms, 256 k-points, spin-polarised): from 12 s (bands at 1 k-point) to 73 s (bands at 320 k-points) on 16 vCPUs, summing to 3.1 min.", "BoltzTraP2, band interpolation and Boltzmann transport (16 atoms, 10 bands, 164 irreducible k-points): 7 s on 4 vCPUs (AMD EPYC).", "Together these used 51 vCPU-minutes."]}}